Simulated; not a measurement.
{"step": "Rh(EtCp)(chd)* → Rh(cyclo[C(CHCH3)CHCHCHCH])(chd)* + H*", "abbreviations": {"EtCp": "ethylcyclopentadienyl, C7H9", "chd": "1,3-cyclohexadiene, C6H8"}, "face": "Rh(100)", "about": "Part of a network of reactions for the thermal atomic layer deposition of Rh on itself. The slab was cut from the crystal at rev-vdW-DF2's lattice (a = 3.811 Å), and is 7.6 Å thick, with its lowest 60% of atoms held. In rev-vdW-DF2 its surface energy is 14% above that of the lowest face that was tried, (111). In rev-vdW-DF2's tests of this slab with Cl, CO and an adatom, a finer k-mesh than the energies' moved an energy of adsorption by up to 0.01 eV (0.6%), a wider cell (where the site was the same) by 0.007 eV (0.4%), and more held layers by 0.02 eV (1.1%), where the percentages are of those energies' mean size.", "method": "Plane-wave PAW DFT in our DFT code. rev-vdW-DF2 made the structures and vibrations, from starts that learned potentials proposed, and r²SCAN+rVV10, optB88-vdW and RPBE are single points on those structures. optB88-vdW is close kin to rev-vdW-DF2, so their agreement shows little, and RPBE has no dispersion, so it binds large fragments too weakly. A star marks what is adsorbed. Each fragment is alone in its cell on a clean face, where a film that grows is crowded and rough. Energies are electronic, with no zero-point energy unless they say so. The slab is Rh125, with its lowest 75 atoms held, in a cell of 1.82 nm² by 27.5 Å, with a dipole correction. Its k-mesh is 2×2 shifted for structures and 3×3 shifted for energies, which are extrapolated from a Gaussian smearing of 0.2 eV. Each energy had a search for lower electronic states. rev-vdW-DF2's also tested for a magnet, and the other methods have spin only where it found one. Wavenumbers are with the slab held still, so by the reduced mass the stretch of a bond to one of its atoms is too low, by up to about half where that atom is much the lighter. Reactants and products are each at their lowest found, and apart, from runs that aren't among those timed here. For a metal complex that any cycle doses, a whole silane, H2, O2, O3 and N2O, that is only among the forms in which it lands from the gas. Free molecules and solids were relaxed in rev-vdW-DF2 too, in cells and meshes of their own, and each method has one cutoff for them and the slab. Atoms count as bonded within 1.22 times the sum of their covalent radii plus 0.1 Å, and hollows of different stacking aren't told apart.", "search": "The learned potential PET-MAD began 18 scans and 40 guesses with the bonds half made, and refined the lowest, which it also tried at 24 other places. Another learned potential climbed from 32 copies of the lowest tops. DFT tried 3 of the lowest paths, and a lower one may exist. Moves between sites and conformers are taken to be faster than the step. One calculator jumped between all these structures, which is the likely cause of any warning on its trajectory's energy.", "known_errors": ["Against 15 barriers of small molecules on Ru, Rh, Ir and NiAl, derived from measurements (three are those of functionals that match molecular beams, one of them RPBE), the mean absolute error was 0.41 eV (46% of the mean size) in rev-vdW-DF2, 0.50 (55%) in r²SCAN+rVV10, 0.35 (39%) in optB88-vdW and 0.16 (18%) in RPBE. On average rev-vdW-DF2 put the 7 from the gas 0.56 eV (77%) too low, the 5 splittings on the surface 0.29 eV (31%) too low and the 3 recombinations 0.28 eV (22%) too high. In rev-vdW-DF2, 29 differences between them of over 0.2 eV (0.87 on average) were 58% off, and 86% had the right sign. So rev-vdW-DF2 missed our pass mark (0.2 eV and 25%, with differences under 50% off and 85% right in sign). RPBE met it. Trends between faces are barely tested. No measured case had a halogen, a precursor or a large ligand, or was on Mo or a silicide.", "In all 26 whole reactions that were checked against tabulated enthalpies (of metal halides, carbonyls and RuO₄), all four methods put the way from the gaseous precursor to the film too far uphill, by a mean 1.6 to 1.9 eV a molecule (47% to 57% of the mean size). Their spread doesn't show this error, and how it's shared among the steps is unknown.", "A random 162 steps were searched again on PET-MAD alone, about three times as hard and from another seed. In rev-vdW-DF2 its top was over 0.1 eV lower (about 14% of a typical barrier) in 24, and that much higher in 11. Only 10 of the lower ones were converged saddles that lead to the products, and those were at most 0.5 eV lower.", "As a test of the program alone, VASP made r²SCAN+rVV10 single points on the same structures for 1099 steps of smaller fragments without spin. Its barriers differed from our DFT code's by a mean 0.004 eV (0.6% of their mean size), and by at most 0.03."], "outcome": "The top is a saddle that was converged on DFT's forces, with a negative curvature along its mode. DFT relaxations from its two sides gave the structures before and after it. Those could stop at 0.05 eV/Å, so either may be a shelf and no true minimum.", "top_above_the_reactants_eV": {"rev-vdW-DF2": 0.27, "r²SCAN+rVV10": 0.23, "optB88-vdW": 0.35, "RPBE": 0.38, "range": "0.15 eV, 49% of their mean size (0.12 eV without RPBE)"}, "top_above_the_free_molecule_eV": {"rev-vdW-DF2": -1.59, "r²SCAN+rVV10": -2.1, "optB88-vdW": -1.51, "RPBE": 0.58, "range": "2.68 eV, 185% of their mean size (0.59 eV without RPBE)", "signs": "differ, but only by RPBE's"}, "reaction_energy_eV": {"rev-vdW-DF2": -3.17, "r²SCAN+rVV10": -3.58, "optB88-vdW": -3.04, "RPBE": -1.83, "range": "1.75 eV, 60% of their mean size (0.54 eV without RPBE)", "signs": "agree"}, "rates": {"about": "By transition-state theory, at kT/h over the highest in free energy of the top and the two sides, with no tunnelling, diffusion or count of equivalent paths. Where two fragments meet, a constant is per site, and is to be multiplied by both coverages. The adsorbate's atoms vibrate harmonically on a rigid slab, with imaginary modes and those under 50 cm⁻¹ raised to that, which understates the entropy of what is loosely bound.", "°C": [200, 300, 400], "forward": {"rev-vdW-DF2_zero_point_change_to_the_top_eV": -0.13, "rev-vdW-DF2_prefactor_over_the_top_at_300_°C_per_s": "3.3e+12", "log10_rate_constant_per_s": {"rev-vdW-DF2": [10.9, 11.3, 11.5], "r²SCAN+rVV10": [11.4, 11.6, 11.8], "optB88-vdW": [10.1, 10.5, 10.9], "RPBE": [9.8, 10.3, 10.7], "range": [1.6, 1.3, 1.1], "range_without_RPBE": [1.3, 1.1, 0.9]}}, "backward": {"rev-vdW-DF2_zero_point_change_to_the_top_eV": 0.07, "rev-vdW-DF2_prefactor_over_the_top_at_300_°C_per_s": "1.3e+14", "log10_rate_constant_per_s": {"rev-vdW-DF2": [-23.3, -16.7, -12.1], "r²SCAN+rVV10": [-27.3, -20.0, -14.9], "optB88-vdW": [-22.8, -16.3, -11.8], "RPBE": [-10.2, -5.9, -2.9], "range": [17.1, 14.1, 12.0], "range_without_RPBE": [4.5, 3.7, 3.1]}}, "from_the_gas": {"about": "Of an ideal gas that is trapped at every collision, and then either leaves or takes this step, on 15 sites a nm².", "collisions_per_site_and_s_at_10_Pa": [4900.0, 4400.0, 4100.0], "log10_chance_per_collision": {"rev-vdW-DF2": [0.0, 0.0, 0.0], "r²SCAN+rVV10": [0.0, 0.0, 0.0], "optB88-vdW": [0.0, 0.0, 0.0], "RPBE": [-9.7, -8.8, -8.2], "range": [9.7, 8.8, 8.2], "range_without_RPBE": [0.0, 0.0, 0.0]}}}, "in_rev-vdW-DF2": {"apart": {"Rh(EtCp)(chd)*": "C to 1 Rh (×5)", "Rh(cyclo[C(CHCH3)CHCHCHCH])(chd)*": "Rh to 4 Rh; C to 1 Rh (×9); H to 1 Rh", "H*": "H to 2 Rh"}, "along_the_path": {"before": {"eV_against_the_top_on_the_structures_mesh": -0.26, "parting_C6–H8_Å": 1.12, "bonded": "C to 1 Rh (×5)"}, "top": {"eV_against_the_top_on_the_structures_mesh": 0.0, "parting_C6–H8_Å": 1.4, "bonded": "C to 1 Rh (×6); H to 1 Rh"}, "after": {"eV_against_the_top_on_the_structures_mesh": -0.69, "parting_C6–H8_Å": 3.15, "bonded": "C to 1 Rh (×6); H to 2 Rh"}}, "at_the_top": {"bonds_to_the_slab_Å": {"C6–Rh(s)": [2.27], "H8–Rh(s)": [1.74], "C9–Rh(s)": [2.21], "C10–Rh(s)": [2.2], "C12–Rh(s)": [2.24], "C14–Rh(s)": [2.3], "C16–Rh(s)": [2.22]}, "own_bonds_Å": {"C2–C6": 1.52, "C6–H8": 1.4, "Rh1–C9": 2.46, "C6–C9": 1.47, "Rh1–C10": 2.39, "C9–C10": 1.49, "Rh1–C12": 2.26, "C10–C12": 1.48, "Rh1–C14": 2.26, "C12–C14": 1.47, "Rh1–C16": 2.37, "C9–C16": 1.48, "C14–C16": 1.48, "Rh1–C18": 2.11, "Rh1–C20": 2.11, "C18–C20": 1.43, "Rh1–C22": 2.13, "C20–C22": 1.43, "C22–C24": 1.51, "C24–C27": 1.54, "Rh1–C30": 2.13, "C18–C30": 1.43, "C27–C30": 1.51}, "bader_charge_e": 0.11, "bader_charges_e": {"Rh1": 0.46, "C2": 0.03, "C6": -0.04, "C9": -0.1, "C10": -0.17, "C12": -0.16, "C14": -0.16, "C16": -0.17, "C18": -0.08, "C20": -0.08, "C22": -0.06, "C24": 0.06, "C27": 0.06, "C30": -0.06}, "work_function_eV": {"clean": 5.37, "with_it": 3.87}, "d_band_centre_of_the_bonded_atoms_when_clean_eV": -1.69, "largest_move_of_a_slab_atom_Å": 0.18, "wavenumbers_cm-1": "550i 27 34 41 69 78 79 94 121 130 163 185 209 219 244 291 322 341 377 382 403 415 436 470 511 536 558 594 601 630 682 693 747 770 775 808 824 833 834 839 866 890 918 924 935 951 978 991 998 1000 1014 1036 1052 1101 1107 1127 1150 1166 1174 1220 1221 1248 1263 1276 1302 1314 1321 1352 1364 1388 1407 1412 1419 1432 1441 1446 1532 2902 2914 2916 2963 2966 2980 2982 3007 3025 3039 3040 3049 3077 3089 3091 3106", "structure_Å": "Rh1 0.00 0.00 4.13; C2 -3.17 1.88 3.11; H3 -2.98 1.64 4.17; H4 -3.83 2.76 3.06; H5 -3.70 1.04 2.65; C6 -1.85 2.16 2.42; H7 -1.30 3.01 2.86; H8 -2.18 2.98 1.33; C9 -0.94 1.05 2.12; C10 0.54 1.20 2.13; H11 1.03 2.08 2.57; C12 1.13 -0.16 2.17; H13 2.17 -0.36 2.42; C14 0.03 -1.13 2.18; H15 0.12 -2.19 2.39; C16 -1.25 -0.40 2.15; H17 -2.18 -0.80 2.56; C18 0.15 0.86 6.05; H19 -0.06 1.92 6.20; C20 -0.89 -0.12 6.03; H21 -1.94 0.16 6.18; C22 -0.48 -1.43 5.64; H23 -1.27 -2.14 5.39; C24 0.82 -2.03 6.13; H25 0.66 -2.45 7.14; H26 1.10 -2.87 5.48; C27 1.95 -0.97 6.15; H28 2.78 -1.29 5.50; H29 2.37 -0.85 7.16; C30 1.44 0.37 5.66; H31 2.21 1.12 5.43; Rh(s) -1.73 1.75 0.18; Rh(s) 1.00 1.75 0.06; Rh(s) 1.02 -1.00 0.11; Rh(s) -1.73 -0.97 0.06"}}, "notes": ["Rh(EtCp)(chd)* is taken as it lands from the gas, with no full bond from its Rh to the slab. A form with one may be much lower, and may be the one in which it lands on another face.", "Whatever has over nine atoms other than H is in a wider cell than the rest. Each energy is taken against its own cell's clean slab.", "In RPBE the reactant lies above the free molecule at this structure, so that method's rates here mean little."], "doubts": ["Some of these results are doubtful; see the notes after them."], "notes_on_the_results": {"doubts": ["Rh(cyclo[C(CHCH3)CHCHCHCH])(chd)* has a ring that lies on the slab, and holds its Rh by only one carbon, so it's well on the way to splitting."]}, "run_times": ["a search for a fragment's poses with the learned potential PET-MAD (156 atoms): 2,866 s on 16 vCPUs (Intel Xeon).", "a search for a step's saddles with the learned potential PET-MAD (156 atoms): 1,774 s on 16 vCPUs (Intel Xeon).", "rev-vdW-DF2 search for a saddle and its ends in our DFT code, with the learned potential PET-MAD choosing the steps, 2 runs (156 atoms): 2,242 to 5,849 s each on 16 vCPUs (AMD EPYC).", "rev-vdW-DF2 relaxation of a slab in our DFT code (125 atoms): 209 s on 16 vCPUs (Intel Xeon).", "a run of our DFT code that needed more memory, 2 runs (125 to 156 atoms): 485 to 1,071 s each on 16 vCPUs (Intel Xeon).", "rev-vdW-DF2 single point on a slab in our DFT code, with a search for lower electronic states, 2 runs (125 to 156 atoms): 593 to 957 s each on 32 vCPUs (AMD EPYC, Intel Xeon).", "r²SCAN+rVV10 single point on a slab in our DFT code, with a search for lower electronic states, 2 runs (125 to 156 atoms): 467 to 551 s each on 16 vCPUs (AMD EPYC, Intel Xeon).", "optB88-vdW single point on a slab in our DFT code, with a search for lower electronic states, 2 runs (125 to 156 atoms): 224 to 245 s each on 16 vCPUs (AMD EPYC).", "RPBE single point on a slab in our DFT code, with a search for lower electronic states, 2 runs (125 to 156 atoms): 101 to 181 s each on 16 vCPUs (AMD EPYC).", "rev-vdW-DF2 single point on a slab in our DFT code, with a search for lower electronic states (125 atoms): 273 s on 16 vCPUs (Intel Xeon).", "searches for saddles and their ends with a learned potential, and not DFT (156 atoms): 28 s on one shared H100.", "rev-vdW-DF2 force constants of an adsorbate by finite differences in our DFT code, 6 runs (156 atoms): 1,652 to 4,382 s each on 16 vCPUs (AMD EPYC, Intel Xeon)."]}